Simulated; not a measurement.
{"formula": "Hf2SnB", "space_group": "P6_3/mmc", "property": "Mössbauer parameters", "of": {"nucleus": "119Sn"}, "method": {"name": "r²SCAN", "program": "dft", "known_error": "In our tests its isomer shifts missed 27 measured ones by 0.12 mm/s on average, and its splittings were typically a quarter off, and too large for tin(II)."}, "notes": ["The parameters are for atoms at rest. Velocities are for the γ ray of 23.87 keV. The splitting has the sign of eQVzz, for the excited level's tabulated quadrupole moment Q of −132 mb (Stone, IAEA, INDC(NDS)-0833, 2021).", "The isomer shift is against CaSnO₃ or SnO₂, from the density at the nucleus by a straight line that is fitted to the measured shifts of 27 sites. How well it ranks similar crystals hasn't been tested.", "Spin–orbit coupling is left out, which can move the gradients at and beside Hf and Sn. In our tests it moved some heavy elements' by next to nothing, and Bi's in Bi₂Se₃ by over half."], "structure": {"cell": {"a": 3.437, "c": 14.573}, "sites": [["Hf", "4f", "1/3", "2/3", 0.586], ["Sn", "2c", "1/3", "2/3", 0.25], ["B", "2a", 0, 0, 0]], "relaxed_in": "r²SCAN", "starting_structure": "a calculated one from the Open Quantum Materials Database"}, "values": {"sites": {"Sn": {"isomer_shift_mm_per_s": 2.09, "quadrupole_splitting_mm_per_s": 2.72, "Vzz_1e21_V_per_m2": -32.8, "asymmetry": 0, "Vzz_axis": "along c"}}}, "ground_state": {"method": "r²SCAN", "program": "dft", "energy_above_hull_meV_per_atom": 72, "magnetic_order": "none"}, "notes_on_the_results": {"notes": ["By Löwdin's projections, Sn's valence shell holds 1.44 s and 2.83 p electrons, of which the p orbital along the axis of Vzz holds 1.21 electrons, and the two across it 0.81 each on average. These counts move charge from anions to cations, so they compare only between sites with like neighbours, and to about 0.03 electron. In our tests such counts followed large changes of a gradient, but not always those of about 10%. In a few test crystals an s electron was worth about +3.6 mm/s of shift, and a p electron −0.4."]}, "run_times": {"this_property": ["r²SCAN single point with electric field gradients (8 atoms, 3,456 k-points): 14 s on 16 vCPUs (AMD EPYC).", "r²SCAN single point with electric field gradients (8 atoms, 1,805 k-points): 23 s on 4 vCPUs (AMD EPYC).", "r²SCAN single point (8 atoms, 784 k-points): 20 s on 4 vCPUs (AMD EPYC).", "Together these used 6.6 vCPU-minutes."]}}